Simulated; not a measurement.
{"formula": "Ca4GaN", "space_group": "Cmcm", "property": "one free layer's structure and bands, and the energy to peel it off the crystal", "method": {"name": "r²SCAN+rVV10", "program": "dft", "known_error": "Layers with moments or a Hubbard U are all but untested against measurement, and in our tests of r²SCAN+rVV10 on others its exfoliation energies lay within the wide scatter of measurements for three crystals and 35% under the one measurement for a fourth, and of gapless layers only graphene has been compared, whose work function it put 0.3 eV too low."}, "notes": ["The layer's values leave out spin–orbit coupling.", "The free layer keeps the order of spins that it has within the crystal, and no other was tried.", "r²SCAN can give a metal moments that the real one lacks, so the layer's may be false, and so may the bands that it has with them.", "The layer was relaxed with about 14 Å of vacuum between its images, keeping its symmetry, and wasn't tested for distortions or unstable vibrations. Its cell is converged to about 0.3% by its stress, with any steps made between relaxations in fixed cells.", "The space group and the ground state are the bulk crystal's, as are the sizes of the errors in the later notes, though their warnings about the method hold for the layer too.", "The remaining notes are on the crystal's structure and ground state.", "r²SCAN+rVV10 can give a metal moments that are too large, or that the real one lacks, and can choose the wrong order."], "caution": "Some of these results are doubtful; see the notes after them.", "values": {"exfoliation_energy_meV_per_Å2": 58.0, "exfoliation_energy_meV_per_atom": 163, "exfoliation_energy_from_a_better_stacking_meV_per_Å2": 62.8, "layer_band_gap_eV": 0.0, "layer_states_at_fermi_level_per_eV_per_atom": 0.51, "layer_work_function_eV": 2.79, "layer_magnetic_order": "ferromagnetic", "layer_net_moment_μB_per_formula_unit": 0.16, "layer_thickness_between_outermost_nuclei_Å": 6.51, "layer_strain_when_freed_percent": {"least": -3.7, "greatest": 0.9}, "layer_spacing_in_the_crystal_Å": 9.05, "shortest_contact_between_layers_Å": 3.55}, "structure": {"free_layer": {"layer_group_in_its_standard_setting": "pmma", "cell": {"a": 4.687, "b": 6.998, "gamma": 90.0}, "columns": ["element", "x", "y", "height_Å"], "atoms": [["Ca", 0.0, 0.0036, -3.257], ["Ca", 0.0, 0.4964, -3.257], ["Ca", 0.5, 0.75, -1.491], ["Ca", 0.0, 0.0, 0.0], ["Ca", 0.0, 0.5, 0.0], ["Ca", 0.5, 0.25, 1.491], ["Ca", 0.0, 0.5036, 3.257], ["Ca", 0.0, 0.9964, 3.257], ["Ga", 0.5, 0.25, -1.832], ["Ga", 0.5, 0.75, 1.832], ["N", 0.0, 0.75, -1.828], ["N", 0.0, 0.25, 1.828]], "relaxed_in": "r²SCAN+rVV10"}, "bulk_crystal": {"cell": {"a": 4.869, "b": 18.105, "c": 6.933}, "sites": [["Ca", "4a", 0, 0, 0], ["Ca", "4c", 0, 0.4149, 0.25], ["Ca", "8f", 0, 0.1788, 0.5033], ["Ga", "4c", 0, 0.6101, 0.25], ["N", "4c", 0, 0.9065, 0.25]], "relaxed_in": "r²SCAN+rVV10", "starting_structure": "a calculated one from the Alexandria database"}}, "ground_state": {"method": "r²SCAN+rVV10", "program": "dft", "energy_above_hull_meV_per_atom": 31, "magnetic_order": "ferromagnetic", "kind_of_order_is_decided_in_this_method": false}, "notes_on_the_results": {"notes": ["Those differ slightly, which adds to the error of any difference between the runs, and can by itself fail a check.", "By an estimate from runs of rigid layers, the crystal would gain 4.8 meV/Å² by sliding its layers to another stacking.", "The shortest contact between the crystal's layers is Ca–Ca, which may be partly a chemical bond, unlike those in the van der Waals crystals of our tests.", "The remaining notes are on the crystal's structure and ground state.", "The magnetic order is undecided, since no order with opposed spins was tried."]}, "run_times": {"this_property": ["r²SCAN+rVV10 single point, 42 runs (12 atoms, spin-polarised): from 28 s (96 k-points, cell with vacuum) to 4.5 min (768 k-points) on 16 vCPUs (AMD EPYC), summing to 98 min.", "r²SCAN+rVV10 relaxation in a fixed cell, 8 runs (12 atoms, 96 k-points, spin-polarised, cell with vacuum): from 3.2 min (3 steps) to 7.0 min (5 steps) on 16 vCPUs (AMD EPYC), summing to 41 min.", "r²SCAN+rVV10 single point (12 atoms, 96 k-points, spin-polarised, cell with vacuum): 2.0 min on 16 vCPUs (AMD EPYC).", "r²SCAN+rVV10 single point with band energies (12 atoms, 96 k-points, bands at 102 k-points, spin-polarised, cell with vacuum): 2.7 min on 16 vCPUs (AMD EPYC).", "Together these used 38 vCPU-hours."]}}